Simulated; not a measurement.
{"molecule": "ReBr4", "what": "The cross section and rate for the ionisation of rhenium tetrabromide by electrons, with its polarisability, in the gas", "formula": "Br4Re", "about": "Each species is calculated as one molecule in vacuum, in its lowest form found. Molecules are chosen to fill series, and some have never been made.", "series": ["The ions of MBr4, in the gas", "The ions of ReX4, in the gas", "The ions of ReBrₙ, in the gas"], "method": {"structure": "The lowest form found of the neutral, a quartet, from starts that the learned potential OrbMol-v2 proposed. It was relaxed in ωB97X-D3(BJ), in PySCF.", "cross_section": "The binary-encounter-Bethe (BEB) model of Kim and Rudd (Phys. Rev. A 50, 3954), a formula with no fitted constant, on the binding and kinetic energies of Hartree–Fock orbitals from PySCF 2.15.1. Those are in def2-TZVP. The level with the largest share (86%) of the orbital that ωB97X-D3(BJ)'s ion lacks is moved to ωB97M-V's vertical ionisation energy, as is any that lies above that, and the others keep Hartree–Fock's energies, which are often too deep. The rates depend strongly on those levels, so they're rougher than the peak. It's the total over all the ions that a collision gives, but leaves out excitation followed by autoionisation. Orbitals of like energies are listed together. Atoms beyond Ne have that basis uncontracted, and SBKJC core potentials, after Huo and Kim (Chem. Phys. Lett. 319, 576). Ionisation from those cores is left out.", "on_G₀W₀'s_levels": "The same sum, on ωB97X-D3(BJ)'s orbitals in that basis, with their binding energies from PySCF's G₀W₀ (density-fitted, by analytic continuation), and with no level moved. Each estimates a band of the photoelectron spectrum, without spin–orbit coupling, though beyond about 20 eV a real band often breaks up into satellites. Levels that DFT puts deeper than 40 eV only keep DFT's energies, and are marked so. A level's make-up is Löwdin's, in the free atoms' orbitals. Each spin has levels of its own, which only roughly stand for the ion's multiplets.", "dipole_and_polarisability": "ωB97M-V without its VV10 term, in PySCF, with all electrons in x2c-TZVPPall and diffuse functions. The polarisability is the electronic part alone, from the dipole in small static fields."}, "checks_against_measurements": ["On 1 measured peak cross section of a transition metal's compound, BEB on Hartree–Fock's levels is off by 0.30 Å² (2.0%), but that is too few to judge. BEB on G₀W₀'s levels is off by 9.7%.", "The rates, and the cross sections away from the peak, aren't checked.", "On 23 measured first photoelectron bands of transition metals' compounds (mostly closed shells), G₀W₀ is off by a mean of 0.25 eV (2.6%) and at most 0.7 eV, which passes the limit of 5% that was set beforehand. Their deeper levels aren't checked.", "On 16 measured polarisabilities (of hydrides, halides, three metallocenes and OsO4), ωB97M-V is off by a mean of 0.31 Å³ (3.6%), which passes the limit of 6% that was set beforehand, as do its trends. It had no case like this one, so this counts as unchecked."], "vertical_ionisation_energy_eV": {"ωB97M-V": 8.5, "PBE0-D3(BJ)": 8.22, "r²SCAN-D4": 7.95, "B2GP-PLYP-D3(BJ)": 7.99, "CCSD(T)": 8.23}, "Hartree–Fock_orbitals_[binding_eV,kinetic_eV,electrons]": [[10.1, 33.6, 1, "moved to the ionisation energy"], [10.7, 30.4, 1], [11.2, 31.2, 1], [11.3, 19.4, 2], [11.7, 19.2, 4], [12.8, 17.4, 6], [13.3, 17.7, 2], [13.7, 22.3, 1], [14.2, 24.4, 2], [14.9, 28.1, 2], [15.1, 19.2, 2], [16.2, 41.2, 2], [17.0, 39.4, 1], [28.5, 14.6, 6], [29.0, 13.1, 2], [58.7, 54.1, 3], [64.2, 53.1, 3], [102.3, 40.1, 1], [106.1, 39.3, 1]], "BEB_cross_section_Å²": {"10 eV": 0.144, "12 eV": 0.618, "15 eV": 3.18, "20 eV": 8.24, "30 eV": 14.3, "50 eV": 18.6, "70 eV": 19.1, "100 eV": 18.1, "200 eV": 13.8, "500 eV": 7.89, "1000 eV": 4.73}, "its_peak": {"eV": 66, "Å²": 19.1}, "BEB_rate_coefficient_for_Maxwellian_electrons_m³_per_s": {"kT = 2 eV": {"value": 5e-16, "with_the_methods'_highest_and_lowest_ionisation_energies": [5e-16, 5.7e-16]}, "kT = 3 eV": {"value": 4.3e-15, "with_the_methods'_highest_and_lowest_ionisation_energies": [4.3e-15, 4.5e-15]}, "kT = 5 eV": {"value": 2.8e-14, "with_the_methods'_highest_and_lowest_ionisation_energies": [2.8e-14, 2.9e-14]}, "kT = 10 eV": {"value": 1.4e-13, "with_the_methods'_highest_and_lowest_ionisation_energies": [1.4e-13, 1.5e-13]}}, "on_G₀W₀'s_levels": {"G₀W₀_levels_[binding_eV,kinetic_eV,electrons,make-up]": [[8.4, 38.6, 1, "55% Br 4p, 42% Re 5d"], [9.0, 37.8, 1, "62% Br 4p, 38% Re 5d"], [9.2, 38.1, 1, "59% Br 4p, 39% Re 5d"], [10.5, 19.6, 2, "99% Br 4p"], [10.8, 19.6, 3, "99% Br 4p"], [11.0, 19.1, 1, "100% Br 4p"], [11.7, 17.3, 2, "97% Br 4p"], [11.8, 19.8, 1, "79% Br 4p, 21% Re 5d"], [11.9, 17.6, 3, "95% Br 4p"], [12.3, 18.4, 2, "87% Br 4p"], [12.5, 24.3, 1, "81% Br 4p"], [12.9, 32.4, 1, "61% Re 5d, 38% Br 4p"], [13.0, 26.4, 2, "65% Br 4p, 31% Re 5d"], [13.3, 33.2, 1, "53% Re 5d, 44% Br 4p"], [13.4, 26.6, 3, "59% Br 4p, 33% Re 5d"], [13.8, 19.4, 1, "75% Br 4p"], [14.2, 25.9, 1, "55% Br 4p, 33% Re 5d"], [24.3, 14.8, 6, "94% Br 4s"], [24.7, 13.3, 2, "83% Br 4s"], [53.8, 53.8, 3, "99% Re 5p", "DFT's"], [55.9, 53.5, 3, "99% Re 5p", "DFT's"], [93.1, 40.4, 2, "98% Re 5s", "DFT's"]], "BEB_cross_section_Å²": {"10 eV": 0.283, "12 eV": 1.38, "15 eV": 5.25, "20 eV": 11.1, "30 eV": 17.9, "50 eV": 22.4, "70 eV": 22.6, "100 eV": 21.2, "200 eV": 15.9, "500 eV": 8.99, "1000 eV": 5.36}, "its_peak": {"eV": 62, "Å²": 22.7}, "BEB_rate_coefficient_for_Maxwellian_electrons_m³_per_s": {"kT = 2 eV": 8.6e-16, "kT = 3 eV": 6.6e-15, "kT = 5 eV": 4e-14, "kT = 10 eV": 1.9e-13}, "agreement": "Its first level, at 8.35 eV, is 2% below ωB97M-V's vertical ionisation energy without its spin–orbit shift. Its peak is 19% above that on Hartree–Fock's levels, and its rate at kT = 3 eV is 56% above theirs."}, "in_ωB97M-V": {"dipole_moment_D": 0.0, "mean_polarisability_Å³": 20.0}, "atoms_in_ωB97X-D3(BJ)_Å": "Re 0.000 0.000 0.000; Br 0.483 -2.147 -0.868; Br -2.250 0.492 0.539; Br 0.969 1.139 -1.833; Br 0.803 0.515 2.164", "run_times": ["ωB97X-D3(BJ) relaxations of a neutral species, with its vibrations, and its single points in four functionals and with spin–orbit coupling, and its ions at that structure, its Hartree–Fock orbitals and its dipole in small fields, in PySCF (5 atoms): 2,526 s on 8 vCPUs (AMD EPYC).", "ωB97X-D3(BJ) single points of a neutral and its cation, with the neutral's Hartree–Fock orbitals and G0W0 levels, in PySCF (5 atoms): 336 s on 8 vCPUs (AMD EPYC)."]}